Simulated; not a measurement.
{"formula": "CsTl2OsCl8", "space_group": "P2/m", "property": "relaxed structure and formation energy", "method": {"name": "r²SCAN+rVV10", "program": "our DFT code"}, "notes": ["The values with spin–orbit coupling rest on a further run, with no atom moved and the spins started along c. All the others leave it out. In our tests on six compounds, our DFT code and VASP differed by 0.01 eV per atom on average in the coupling's effect on the formation energy.", "The hull is built from a list of measured and predicted phases of these elements, in the same method. Most of those were relaxed by a learned potential and then loosely by DFT, which in a few left the potential's cell as it was.", "In our tests the cohesive energies of 22 transition metals missed by 0.4 eV per atom on average, and a compound carries its elements' errors in proportion.", "Without spin–orbit coupling, which lowers free atoms of Tl, Pb, Bi and Po, the cohesive energy is too high.", "A label such as Cl1 counts that element's sites, in the structure's order.", "The formation energy is relative to bcc Cs, hcp Tl, hcp Os and Cl₂ molecules.", "Our list of phases has no other structure of this formula, so none was compared.", "Its gap is called direct or indirect in the zone of the magnetic cell, which is twice as large as the crystal's primitive cell and folds its bands.", "Its two gaps alone don't show whether spin–orbit coupling has inverted the bands.", "Without a U, the gap in r²SCAN+rVV10 of a compound with moments on an open d shell can be several times too narrow.", "With spin–orbit coupling a gap in r²SCAN+rVV10 is usually too narrow, unless the bands are inverted, so it needn't be nearer the real one than the gap without.", "The magnetic orders were compared without spin–orbit coupling, which is strong on Os, and can change which is lowest.", "r²SCAN+rVV10 can choose the wrong magnetic order, or give one to a crystal that really has none."], "structure": {"cell": {"a": 5.835, "b": 9.539, "c": 6.924, "beta": 111.78}, "sites": [["Cs", "1a", 0, 0, 0], ["Tl", "2l", 0.5, 0.2362, 0.5], ["Os", "1b", 0, 0.5, 0], ["Cl", "2m", 0.3573, 0, 0.695], ["Cl", "2n", 0.4142, 0.5, 0.1992], ["Cl", "4o", 0.0581, 0.3277, 0.7856]], "relaxed_in": "r²SCAN+rVV10", "before_relaxation": {"source": "a calculated one from the Alexandria database", "space_group": "P2/m", "cell": {"a": 6.097, "b": 9.683, "c": 7.545, "beta": 110.43}, "sites": [["Cs", "1a", 0, 0, 0], ["Tl", "2l", 0.5, 0.2323, 0.5], ["Os", "1b", 0, 0.5, 0], ["Cl", "2m", 0.3958, 0, 0.7086], ["Cl", "2n", 0.394, 0.5, 0.1806], ["Cl", "4o", 0.0587, 0.3299, 0.802]]}}, "values": {"formation_energy_eV_per_atom": -1.135, "energy_above_hull_meV_per_atom": 97, "cohesive_energy_eV_per_atom": 3.18, "band_gap_eV": 0.36, "gap_is_direct": false, "least_direct_gap_eV": 0.45, "density_g_per_cm3": 4.71, "volume_Å3_per_atom": 29.82, "magnetic_order": "antiferromagnetic", "kind_of_order_is_decided_in_this_method": true, "net_moment_μB_per_formula_unit": 0.0, "formation_energy_with_spin_orbit_eV_per_atom": -1.11, "band_gap_with_spin_orbit_eV": 0.23, "dimensions_of_bonding": 3, "is_polar": false, "nearest_neighbours_Å": {"Os–Cl": 2.3, "Tl–Cl": 2.9, "Cs–Cl": 3.48}, "neighbours": {"Cs": "8 Cl (2 at 3.48, 4 at 3.53 and 2 at 3.56 Å)", "Tl": "6 Cl (2 at 2.90, 2 at 3.19 and 2 at 3.24 Å) [2 more Cl at 3.89 Å]", "Os": "6 Cl (2 at 2.30 and 4 at 2.32 Å) [OsCl₆ octahedron]", "Cl1": "2 Tl at 2.90 Å (102° apart) and 2 Cs at 3.48 and 3.56 Å", "Cl2": "1 Os at 2.30 Å and 2 Tl at 3.19 Å", "Cl3": "1 Os at 2.32 Å, 1 Tl at 3.24 Å and 1 Cs at 3.53 Å"}, "lowest_mixture_of_other_formulas": [{"formula": "Tl2OsCl6", "space_group": "I4/mmm", "share_of_atoms": 0.583, "formation_energy_eV_per_atom": -1.005, "structure_is_by_analogy": true}, {"formula": "Cs3Tl2Cl9", "space_group": "R-3c", "share_of_atoms": 0.259, "formation_energy_eV_per_atom": -1.647, "structure_is_from": "the Materials Project"}, {"formula": "Cs2OsCl6", "space_group": "I4/mmm", "share_of_atoms": 0.083, "formation_energy_eV_per_atom": -1.555, "structure_is_by_analogy": true}, {"formula": "CsOsCl6", "space_group": "C2/c", "share_of_atoms": 0.074, "formation_energy_eV_per_atom": -1.198, "structure_is_from": "OQMD"}], "energy_above_that_mixture_meV_per_atom": 97}, "notes_on_the_results": {"notes": ["DFT reaches this structure both by itself and after a learned potential has taken the relaxation's first steps. No distortion of lower symmetry was looked for, except any that an order of spins or orbitals brings, so the crystal may be unstable against one.", "Through its 6 Cl, Tl shares edges with 2 Tl and 2 Os. Through its 6 Cl, Os shares edges with 4 Tl. That count leaves out Cs."], "on_the_method": {"known_error": "On compounds with a large volume per atom in our tests, it missed measured formation enthalpies by 0.06 eV per atom and volumes by 1.7% on average. Its competing phases and elements may have used any of our builds. Put on one zero, their energies agreed within 0.13 meV per atom in nine of ten, but about one magnetic run in fifty ended in another state."}}, "run_times": {"relaxation_and_ground_state": ["The learned potential PET-MAD, first guess at the structure, which DFT may not use (12 atoms): 12 s on 4 vCPUs (Intel Xeon).", "Our DFT code, r²SCAN+rVV10 single point, 3 runs (12 atoms): from 13 s (48 k-points, light settings) to 27 s (32 k-points, spin-polarised) on 4 vCPUs (Intel Xeon), summing to 61 s.", "Our DFT code, r²SCAN+rVV10 single point, 20 runs (spin-polarised): from 8 s (12 atoms, 48 k-points, light settings) to 49 s (12 atoms, 252 k-points) on 16 vCPUs (Intel Xeon), summing to 5.5 min.", "Our DFT code, r²SCAN+rVV10 relaxation, 5 runs (spin-polarised): from 7 s (12 atoms, 32 k-points, 2 steps) to 44 s (12 atoms, 108 k-points, 8 steps) on 16 vCPUs (Intel Xeon), summing to 2.0 min.", "Our DFT code, r²SCAN+rVV10 single point with band energies, 3 runs (24 atoms, spin-polarised): from 27 s (24 k-points, bands at 11 k-points) to 2.8 min (60 k-points, bands at 93 k-points) on 16 vCPUs (Intel Xeon), summing to 5.3 min.", "Our DFT code, r²SCAN+rVV10+SOC single point with band energies, 2 runs (24 atoms, 24 k-points): 73 s (with a search for the band edges over many further k-points) and 82 s (bands at 11 k-points) on 16 vCPUs (Intel Xeon).", "Together these used 4.2 vCPU-hours."]}}